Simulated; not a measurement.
{"film": "amorphous In–Ga–Zn oxide (In:Ga:Zn = 10:1:1)", "defect": "one added H", "method": "Plane-wave PAW DFT in VASP 6.6.1, with the potentials In_d, Ga_d_GW, Zn, O and H, at 450 eV, in a periodic amorphous cell of about 72 metal atoms, made self-consistent at the one k-point (¼, ¼, ¼). Each run begins with a rough one in PBEsol, which in a charged cell gives a BRMIX warning, as it starts from neutral atoms. Every run is a single point at a structure that r²SCAN relaxed in our DFT code, in a cell that a learned potential had quenched. A defect's structure is a minimum from a search about one site. It needn't be the lowest there, nor its charge the stable one. The cell has one defect for about 100 O, and a uniform background cancels any charge. Its O are matched to the perfect film's by the least movement, which also names any vacant site, and a distance from the defect is from the nearest of that site and its H. r²SCAN and LAK are meta-GGAs, and HSE06 is a screened hybrid. A shift is a core electron's binding energy, as XPS sees it, less its element's mean in the perfect cell. An initial-state shift has no hole, and is that of the depth of r²SCAN's 1s level, for the metals too. A shift with the hole comes from the cost in total energy of taking an electron from one atom's O 1s, In 3d, Ga 2p or Zn 2p shell and out of the cell, while the valence electrons relax, without spin, and the atoms and the other core electrons are held. That cost less the 1s level's depth is set against its mean over eight O, or two atoms of that metal, drawn at random from the perfect cell, and the difference is added to the initial-state shift. A defect's cell is aligned with the perfect one on the levels of the half of the atoms that lie furthest from the defect. The atoms described are any hydroxyl's O, the nearest metal to any H on metal and, where electrons are trapped, the nearby metal or pair of metals whose spheres gain most s electrons in r²SCAN. Beside an H, those must also match the metals that hold the electrons in our DFT code. If that leaves no O or no metal, the most changed one is added, which is that within 4 Å whose 1s level the defect moves most, up or down. In, Ga and Zn count as bonded to O within 2.65, 2.35 and 2.5 Å, and to H within 2.45, 2.2 and 2.25, and H to O within 1.3.", "film's_making": "The film is modelled by 7 cubic, periodic and stoichiometric cells of 177 atoms, with no surface and no hydrogen of their own. A learned potential cooled each from a melt, at 30 K/ps from 1,900 to 700 K, at no pressure. Most compositions were cooled more slowly, but those like this one then tend to crystallise. 1 more of this film's cells was dropped for beginning to crystallise. r²SCAN relaxed the cells to zero pressure, though a cube keeps a shear stress of about 1 GPa, and aged them: it put a vacancy (neutral, and +2) or a proton at each O, or a hydride beside each metal atom, relaxed, undid that and relaxed again, and kept any form that was over 0.04 eV lower with no O–O or metal–metal bond. A wider search can still find lower ones. A sputtered or ALD film isn't made so, and its structure may differ.", "known_errors": "An initial-state shift can have the wrong sign beside a defect: in our first 450 or so defects, r²SCAN's hole added 0.4 to 1.0 eV at a hydroxyl, and took 0.3 to 1.0 eV from a metal with trapped electrons, 0.2 ± 0.1 from a hydride's metal and 0.1 ± 0.2 from an O beside a vacancy. Beside a charged defect that was alone, with no free carriers, the shifts would be roughly 0.2 eV higher for each positive charge and lower for each negative one, which can be 100% of them, and that isn't added. The few drawn atoms leave the zero of the shifts with a hole unsure by about 0.04 eV, or 8% of a shift of 0.5 eV. In five defects' cells, a cutoff of 600 eV or four k-points moved r²SCAN's shifts by at most 0.01 eV, or 2% of their mean size. Between gases, such shifts were within about 5% of those of PySCF with all electrons, though each metal had only two or three gases. No larger cell was tried, and no second code has repeated a film.", "lab_check": "Against hydroxyls' measured O 1s shifts in eight crystalline hydroxides and oxyhydroxides, r²SCAN's were 14% (0.16 eV) off on average, mostly too small, which passes our bar of 25%. LAK's and HSE06's were 12% off. In amorphous InGaZnO₄, ZnGa₂O₄ and ZnAl₂O₄, seven separations of O 1s from a metal's line, less the same in that metal's own oxide, were 92% (0.23 eV) off in r²SCAN, which misses that bar, though the sources themselves scatter by 0.1 to 0.3 eV. The shifts of metal–metal bonds in GaSe and InSe had the right sign and were 33% too small, but are too few for a test. No shift at a vacancy or a hydride was checked.", "series": "XPS shifts: added H atoms in amorphous In–Ga–Zn oxide (In:Ga:Zn = 10:1:1)", "cell": {"name": "cell 1, site 141", "atoms_with_no_defect": "In60 Ga6 Zn6 O105", "side_Å": 13.34, "film's_density_g/cm³": 6.57}, "charge": "−1", "hydrogen_is": "H on metal", "atoms_within_4_Å_of_the_defect_or_described_below,_by_their_numbers_in_this_cell,_xyz_in_Å": "H 177: 0.00 0.00 0.00; In 39: -0.07 1.50 1.06; In 12: -1.52 -1.37 0.58; O 141: -1.68 0.26 1.98; O 171: -0.12 1.07 -2.40; O 145: 2.62 -0.14 -0.22; O 134: -0.78 -2.31 -1.06; In 20: 2.01 -1.23 1.44; O 73: 0.03 -2.00 1.92; In 51: 1.94 1.23 -1.65; In 18: -0.13 -1.05 -2.64; O 97: 1.15 0.32 2.68; O 114: 0.99 2.75 -0.52; O 140: -1.72 2.45 -0.02; O 101: -3.23 -0.61 -0.64; O 160: 2.00 -0.64 -2.83; O 127: 2.20 -2.74 -0.34; In 25: -0.69 3.10 -1.85; In 24: -0.56 -0.60 3.60; O 126: 0.86 3.02 2.14; Ga 65: 2.99 -1.71 -1.69; In 38: -3.42 1.54 -0.93", "about_this_form": ["This form came from a search for H on metal, which usually isn't the lowest at this charge: in r²SCAN a hydroxyl beside a metal–metal bond is often lower."], "atoms": [{"line": "O 1s of atom 141", "is": "the most changed O within 4 Å", "neighbours_(and_how_many_O_each_metal_has)": "In at 2.13 Å (6 O), In at 2.16 Å (5 O), In at 2.16 Å (6 O), In at 2.23 Å (5 O)", "from_the_defect_Å": 2.61, "in_the_perfect_film": "In at 2.15 Å (5 O), In at 2.15 Å (5 O), In at 2.21 Å (6 O), In at 2.21 Å (6 O)", "moved_from_there_Å": 0.21, "initial-state_shift_in_r²SCAN_eV": 0.1, "of_which_the_change_from_the_perfect_film_eV": -0.51, "shift_with_the_hole_eV": {"r²SCAN": 0.1, "LAK": 0.1, "HSE06": 0.09}}, {"line": "In 3d of atom 39", "is": "the nearest metal to an H on metal", "neighbours": "O at 2.08, 2.19, 2.23, 2.27 and 2.34 Å; H at 1.84 Å; nearest metal In at 3.25 Å", "from_the_defect_Å": 1.84, "in_the_perfect_film": "O at 2.07, 2.07, 2.10, 2.15 and 2.28 Å; nearest metal In at 3.15 Å", "moved_from_there_Å": 0.21, "initial-state_shift_in_r²SCAN_eV": 0.13, "of_which_the_change_from_the_perfect_film_eV": 0.04, "shift_with_the_hole_eV": {"r²SCAN": 0.02, "LAK": 0.04, "HSE06": -0.03}}], "other_atoms_within_4_Å": {"columns": "the atom (and its neighbours), its distance from the defect in Å, its initial-state shift in r²SCAN, and the change in that from the perfect film, in eV", "rows": ["In 12 (5 O and 1 H, was 5 O) 2.12 -0.20 -0.16", "O 171 (In3) 2.63 -0.79 -0.07", "O 145 (In3Ga, was In3) 2.63 -0.45 -0.30", "O 134 (In4, was In3) 2.66 -0.17 -0.05", "In 20 (6 O) 2.76 -0.36 0.19", "O 73 (In4) 2.77 -0.08 0.06", "In 51 (6 O) 2.82 -0.61 -0.06", "In 18 (6 O) 2.85 -0.14 0.10", "O 97 (In4) 2.93 -0.23 0.10", "O 114 (In4) 2.96 -0.21 0.12", "O 140 (In4) 2.99 0.08 -0.19", "O 101 (In4) 3.34 0.16 -0.11", "O 160 (In3Ga) 3.52 0.11 -0.38", "O 127 (In3Ga) 3.53 0.24 -0.21", "In 25 (6 O) 3.67 -0.36 -0.01", "In 24 (6 O) 3.70 -0.05 0.02", "O 126 (In4) 3.80 -0.34 -0.30", "Ga 65 (5 O, was 4 O) 3.84 -0.27 -0.30", "In 38 (6 O) 3.86 0.05 -0.07"]}, "initial-state_shifts_in_r²SCAN_of_the_cell's_105_O": {"mean_change_from_the_perfect_film_of_the_12_within_4_Å_eV": -0.15, "greatest_eV": {"here": 0.77, "at_the_same_sites_in_the_perfect_film": 0.82}, "number_over_+0.8_eV": {"here": 0, "at_the_same_sites_in_the_perfect_film": 1}}, "rough_addition_to_the_shifts_beside_the_defect_if_it_were_alone,_with_no_background_or_free_carriers,_as_a_point_charge_in_the_film's_calculated_static_permittivity_eV": -0.17, "mean_seconds_for_one_hole_on_16_vCPUs,_with_the_last_two_starting_from_r²SCAN's_orbitals": {"the start in PBEsol": 261, "r²SCAN": 398, "LAK": 727, "HSE06": 2802}, "run_times": ["r²SCAN ground state, with core levels and field gradients, in VASP, 2 runs (177 to 178 atoms): 646 to 693 s each on 16 vCPUs (AMD EPYC).", "single points with a core hole in r²SCAN, then LAK, then HSE06, in VASP, 2 runs (178 atoms): 3,899 to 4,480 s each on 16 vCPUs (AMD EPYC).", "LAK ground state, with core levels and field gradients, in VASP (178 atoms): 854 s on 16 vCPUs (Intel Xeon).", "HSE06 ground state, with core levels and field gradients, in VASP (178 atoms): 3,567 s on 16 vCPUs (Intel Xeon)."]}